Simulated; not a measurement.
{"formula": "Cs2Pb2NpS6", "space_group": "C2/m", "property": "band gap", "method": {"name": "HSE06, without phonons or spin–orbit coupling", "program": "dft", "known_error": "We have no test on such magnets, and in our tests on four magnetic dioxides of actinides HSE06 missed the measured gap by 0.3 eV on average."}, "notes": ["Whether the gap is direct is judged in the zone of the magnetic cell, which is twice as large as the crystal's primitive cell and folds its bands.", "Spin–orbit coupling, which is left out, splits a partly filled f shell, and may change this gap markedly.", "The remaining notes are on the crystal's structure and ground state.", "A partly filled 5f shell has several states in r²SCAN, and a calculation can end in one that is up to 0.1 eV per atom above the lowest, with another gap and another ranking of the magnetic orders.", "The ground state's moments on neptunium are the spins alone, without the orbital moments that spin–orbit coupling brings. The real moments on neptunium, and their order, may be quite different, or they may vanish.", "r²SCAN puts the filled 5f levels of neptunium too high and the empty ones too low, so the real gap may be much wider than r²SCAN's.", "r²SCAN+rVV10 can choose the wrong magnetic order, or give one to a crystal that really has none."], "values": {"band_gap_eV": 1.4, "gap_type": "indirect", "least_direct_gap_eV": 1.46, "band_gap_with_spin_orbit_eV": null}, "structure": {"cell": {"a": 7.241, "b": 12.339, "c": 8.391, "beta": 108.02}, "sites": [["Cs", "4g", 0, 0.1794, 0], ["Pb", "4h", 0, 0.3326, 0.5], ["Np", "2c", 0, 0, 0.5], ["S", "4i", 0.2237, 0, 0.3173], ["S", "8j", 0.2135, 0.1476, 0.6831]], "relaxed_in": "r²SCAN+rVV10", "starting_structure": "a calculated one from the Alexandria database"}, "ground_state": {"method": "r²SCAN+rVV10", "program": "dft", "energy_above_hull_meV_per_atom": 62, "band_gap_eV": 1.11, "band_gap_with_spin_orbit_eV": 0.99, "magnetic_order": "antiferromagnetic"}, "notes_on_the_results": {"notes": ["HSE06 with spin–orbit coupling isn't set up here for magnets. The change that the coupling makes in r²SCAN+rVV10 would leave a gap of 1.28 eV, but what it does to this partly filled shell there needn't hold in HSE06."]}, "run_times": {"this_property": ["HSE06 single point with band energies (22 atoms, 12 k-points, bands at 6 k-points, spin-polarised): 14 min on 32 vCPUs (AMD EPYC).", "PBEsol+U single point, 6 runs (22 atoms, 4 k-points, spin-polarised): 25 to 50 s each on 4 vCPUs, summing to 3.8 min.", "PBEsol+U search for the lowest filling of the orbitals (22 atoms, 4 k-points, spin-polarised, light settings): 27 s on 4 vCPUs (AMD EPYC).", "HSE06 single point (22 atoms, 12 k-points, spin-polarised): 9.1 min on 32 vCPUs (AMD EPYC).", "Together these used 13 vCPU-hours."]}}